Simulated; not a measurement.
{"formula": "TiCuGa2", "space_group": "P4/mmm", "property": "surface energy and work function", "of": {"face": "(0 0 1)", "terminations": ["TiCu, with 2 Ga at 1.88 Å beneath it as cut", "2 Ga, with TiCu at 1.88 Å beneath it as cut"]}, "method": {"name": "r²SCAN on a slab", "program": "dft", "known_error": "In our r²SCAN tests, work functions were 0.2 eV too low on average and up to 0.7 (37 faces of 16 crystals), and five elements' mean surface energies within 21% of measurement; compounds' are untested."}, "notes": ["The surface stress is rough: in our test on one face of a metal, it went from 0.8 to 1.9 N/m with the mesh and the thickness.", "The cut breaks 26.3 Cu–Ga (2.71 Å) and 26.3 Ti–Ga (2.71 Å) bonds per nm², for the two new faces together.", "The slab's two sides differ, so its energy and stress are their means, and any pair of numbers is in the order of the terminations.", "The slab is bare and stoichiometric. A learned potential (PET-OMat) chose its cut and starting positions, from which r²SCAN relaxed it, with its middle held. A reconstruction may have been missed, and no other thickness was tried."], "values": {"mean_surface_energy_J_per_m2": 2.13, "work_function_eV": [4.07, 4.73], "mean_tensile_surface_stress_averaged_over_directions_N_per_m": 1.9, "outer_atoms_move_out_from_slab_middle_A": [{"Ti": -0.01, "Cu": -0.15}, {"Ga": 0.0}]}, "structure": {"cell": {"a": 3.898, "c": 3.752}, "sites": [["Ti", "1a", 0, 0, 0], ["Cu", "1c", 0.5, 0.5, 0], ["Ga", "2e", 0, 0.5, 0.5]], "relaxed_in": "r²SCAN", "starting_structure": "a calculated one from the Open Quantum Materials Database", "slab": {"atoms": 16, "thickness_A": 15.0, "surface_cell": {"a": 3.9, "b": 3.9, "gamma": 90.0}}}, "ground_state": {"method": "r²SCAN", "program": "dft", "energy_above_hull_meV_per_atom": 0, "magnetic_order": "none"}, "notes_on_the_results": {"notes": ["Another cut of this face gives 2.11 J/m²."]}, "run_times": {"this_property": ["The learned potential PET-OMat, first guess at the structure, which DFT may not use (4 atoms): 10 s on 4 vCPUs (AMD EPYC).", "The learned potential PET-OMat, screening and relaxations of candidate slabs, 3 runs (at most 112 atoms): from 36 s (1 face) to 2.6 min (13 faces) on 16 vCPUs (AMD EPYC), summing to 3.8 min.", "r²SCAN relaxation in a fixed cell, 2 runs (cell with vacuum): 37 s (16 atoms, 100 k-points, 4 steps) and 86 s (28 atoms, 49 k-points, 6 steps) on 4 vCPUs.", "r²SCAN single point, 4 runs: from 14 s (4 atoms, 3,570 k-points) to 2.4 min (16 atoms, 210 k-points, cell with vacuum) on 4 vCPUs, summing to 5.1 min.", "r²SCAN relaxation in a fixed cell, 2 runs (cell with vacuum, 5 steps): 20 s (16 atoms, 100 k-points) and 48 s (32 atoms, 50 k-points) on 16 vCPUs.", "r²SCAN single point, 2 runs: 15 s (4 atoms, 3,528 k-points) and 47 s (16 atoms, 196 k-points, cell with vacuum) on 4 vCPUs (AMD EPYC).", "r²SCAN single point, 2 runs: 10 s (8 atoms, 1,764 k-points) and 51 s (32 atoms, 98 k-points, cell with vacuum) on 16 vCPUs (AMD EPYC).", "Together these used 2.1 vCPU-hours.", "These runs were for 4 cuts of its faces together."]}}